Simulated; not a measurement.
{"formula": "Ba2Ni3", "space_group": "P-3m1", "property": "electric field gradients and quadrupole couplings", "method": {"name": "r²SCAN+rVV10", "program": "our DFT code", "known_error": "In our tests on 74 crystals, none a known magnet or with a U, 83 quadrupole couplings lay typically 10% from the measured ones, but small ones can be far off, and in four salts with nearly degenerate d orbitals Fe's Mössbauer splittings were mostly 1.6 to 3 times too large."}, "notes": ["The gradients are for atoms at rest. Vzz is the tensor's principal value of largest size. A coupling is the size of eQVzz/h, for the isotope's tabulated quadrupole moment Q (Stone, IAEA, INDC(NDS)-0833, 2021). A site's number counts its element's sites in the structure's order.", "The gradients are those of the magnetic state, whose order, uneven filling of the orbitals or slight distortion can give a site a gradient or an asymmetry that the structure's symmetry forbids. Where it makes a site's atoms differ, the largest is given. An NQR line leaves out the hyperfine field of that order, which would split it."], "caution": "Some of these results are doubtful; see the notes after them.", "structure": {"cell": {"a": 4.142, "c": 9.151}, "sites": [["Ba", "2d", "1/3", "2/3", 0.2684], ["Ni", "1a", 0, 0, 0], ["Ni", "2d", "1/3", "2/3", 0.9695]], "relaxed_in": "r²SCAN+rVV10", "starting_structure": "a calculated one from the Open Quantum Materials Database"}, "values": {"sites": {"Ba": {"Vzz_1e21_V_per_m2": -10.5, "asymmetry": 0.0, "Vzz_axis": "along c (towards a neighbouring Ni)", "isotope": "137Ba", "quadrupole_coupling_size_MHz": 60.1, "highest_NQR_line_MHz": 30.1}, "Ni1": {"Vzz_1e21_V_per_m2": -0.07, "asymmetry": 0.0, "isotope": "61Ni", "quadrupole_coupling_size_MHz": 0.264, "highest_NQR_line_MHz": 0.132}, "Ni2": {"Vzz_1e21_V_per_m2": 4.24, "asymmetry": 0.0, "isotope": "61Ni", "quadrupole_coupling_size_MHz": 16.6, "highest_NQR_line_MHz": 8.31}}}, "ground_state": {"method": "r²SCAN+rVV10", "program": "our DFT code", "energy_above_hull_meV_per_atom": 0, "magnetic_order": "ferromagnetic", "kind_of_order_is_decided_in_this_method": false}, "notes_on_the_results": {"notes": ["The gradient at Ni1 and Ni2 is less sure than the known error says. In our repeats of gradients over 0.3 × 10²¹ V/m² that passed our other checks, our DFT code's and VASP's sizes differed by over a quarter at 17 of 48 sites of Ni and 12 of 44 of Ir, against 4% of all others.", "At Ni1 and Ni2, a coarser mesh of k-points may change the gradient by up to a quarter, or by 0.04 × 10²¹ V/m² where it is small.", "The remaining notes are on the crystal's structure and ground state.", "The magnetic order is undecided, since the lowest states are too close to rank with confidence. DFT often gives a metal weak moments that the real one lacks, so this one's may not be real."]}, "run_times": {"this_property": ["Our DFT code, r²SCAN+rVV10 single point with electric field gradients, 2 runs (5 atoms, spin-polarised): 38 s (1,575 k-points) and 61 s (3,087 k-points) on 16 vCPUs (AMD EPYC)."]}}